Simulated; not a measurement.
{"formula": "Rb2VI2Cl4", "space_group": "I4/mmm", "property": "refractive index and optical absorption", "method": {"name": "r²SCAN+U+rVV10 by independent particles, moved to HSE06's gap, without excitons, local fields, phonons or spin–orbit coupling", "program": "dft", "known_error": "We have no test on magnets, and in our tests on 54 other crystals with direct gaps over 1.2 eV, it missed the refractive index measured below the gap by 3% on average."}, "notes": ["Spin–orbit coupling, which is left out, may change the gap and this spectrum.", "HSE06 can hold up moments and open a false gap in a compound that is really a metal, as many with one d electron or a mixed valence are.", "The onsets share the error of HSE06's gap. In our tests on 44 magnetic insulators of 3d metals, HSE06 missed the measured gap, mostly an edge of absorption, by 0.7 eV on average, and was usually too wide.", "The remaining notes are on the crystal's structure and ground state.", "In our tests on five chlorides and bromides, the gap in r²SCAN with a U was up to 1.5 eV too narrow.", "With spin–orbit coupling a gap in r²SCAN+U+rVV10 is usually too narrow, so it needn't be nearer the real one than the gap without.", "r²SCAN+U+rVV10 can choose the wrong magnetic order, or give one to a crystal that really has none.", "A U can give moments to a compound with one d electron that really has none, as it does the metal SrVO₃, and VO₂, whose ions really pair."], "caution": "Some of these results are doubtful; see the notes after them.", "structure": {"cell": {"a": 7.409, "c": 10.206}, "sites": [["Rb", "4d", 0, 0.5, 0.25], ["V", "2a", 0, 0, 0], ["I", "4e", 0, 0, 0.2699], ["Cl", "8h", 0.2199, 0.2199, 0]], "relaxed_in": "r²SCAN+U+rVV10 (U = 1 eV on V)", "starting_structure": "a calculated one from the Alexandria database"}, "values": {"refractive_index_at_long_wavelengths": 2.13, "electronic_permittivity": 4.55, "refractive_index_at_589_nm": 1.83, "refractive_index_at_589_nm_by_polarisation": {"across c": 1.84, "along c": 1.87}, "birefringence_at_long_wavelengths": 0.174, "birefringence_at_589_nm": 0.325, "abbe_number": null, "onset_of_direct_absorption_at_1_per_μm_eV": 1.56, "onset_above_band_gap_eV": 0.15, "onset_of_direct_absorption_at_10_per_μm_eV": 1.82, "direct_absorption_at_589_nm_per_μm": 15, "efficiency_of_an_ideal_solar_cell_0.5_μm_thick_by_direct_absorption_percent": 27.8}, "ground_state": {"method": "r²SCAN+U+rVV10", "program": "dft", "energy_above_hull_meV_per_atom": 104, "magnetic_order": "ferromagnetic", "kind_of_order_is_decided_in_this_method": false}, "notes_on_the_results": {"notes": ["Every transition is moved up by 0.84 eV, which makes the least direct gap 1.45 eV, as in HSE06. The band gap in HSE06 is 1.40 eV, and without a phonon or the flip of a spin nothing is absorbed between the two.", "The transition across r²SCAN+U+rVV10's least direct gap, at Γ, is forbidden or nearly so: its Kane energy 2|p|²/m is under 0.01 eV. The first transition at that point whose mean Kane energy is 1 eV or more lies 2.20 eV higher.", "Some polarisation reaches 1 per μm at 1.53 eV, and at 1.65 eV all of them do, a spread of 0.13 eV. By axis, it is first reached at 1.54 eV across c and 1.65 eV along c.", "Up to 8 eV, the mean ε₂, smoothed by 0.1 eV, has peaks of 3.5 at 1.9 eV, 1.5 at 2.8 eV, 5.2 at 4.1 eV and 2.1 at 6.6 eV.", "Light of 589 nm lies above the direct gap, so the index there is the real part of a complex one, which we haven't tested and which can change fast with the wavelength. The mean index doesn't rise from 656 nm to 486, where it is 2.55 and 2.14, so it has no Abbe number.", "Sunlight (AM1.5G) offers 32.7 mA/cm² above the band gap of 1.40 eV, of which a film 500 nm thick on a mirror, with no reflection at its front, absorbs 27.4. With only the radiative loss of a perfect absorber with that gap, a film's efficiency would be 27.8%. That is as uncertain as the absorption near the edge.", "The shift exceeds the gap that it corrects, so the strength of the absorption near the edge is uncertain. Where that absorption is strong, the index is uncertain too, even at long wavelengths. In a magnet one shift for all transitions is crude, and those within an ion's own shell, which colour many such crystals, are missing. If p, d or f levels of I form a band edge, spin–orbit coupling mixes them, which can brighten a weak or forbidden transition, though not one that parity forbids, and can shrink the spread between polarisations.", "The order of its spins splits polarisations that the given structure makes alike, so the spread of the onsets is unsure, and the birefringence may owe something to that order.", "The remaining notes are on the crystal's structure and ground state.", "The magnetic order is undecided, since the lowest states are too close to rank with confidence. The spins lie 7.3 Å or more apart and hardly couple, so they would be paramagnetic at all but the lowest temperatures.", "The gap depends on the order: in r²SCAN+U+rVV10 and on the same k-points, another state, with opposed spins and no net moment, has a gap that is 0.10 eV wider."]}, "run_times": {"this_property": ["HSE06 single point with band energies (9 atoms, 3×3×3 k-mesh, bands at 5 k-points, spin-polarised): 30 s on 16 vCPUs (Intel Xeon).", "r²SCAN+U+rVV10 single point with independent-particle optics (9 atoms, 192 k-points, 102 bands, k·p interpolation between the k-points, spin-polarised): 58 s on 16 vCPUs (Intel Xeon).", "r²SCAN+U+rVV10 single point with independent-particle optics (9 atoms, 192 k-points, 1 k-point for the optics, 20 empty bands, spin-polarised): 44 s on 16 vCPUs (Intel Xeon).", "Together these used 35 vCPU-minutes."]}}